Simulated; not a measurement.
{"formula": "Cu2C2N3H2Br2", "space_group": "C2/c", "property": "band gap and magnetic moments under pressure", "method": {"name": "r²SCAN, from cells of slightly less and more volume with the shape and atoms relaxed, at 0 K", "program": "dft", "known_error": "In our tests of r²SCAN on nine mostly stiff crystals without moments, the gap's dE/d ln V was on average 1.0 eV from the measured one and its dE/dP 7 meV per GPa, though a soft crystal's error per GPa can be many times that, and those tests say nothing of a magnet's slopes."}, "notes": ["The remaining notes are on the crystal's structure and ground state.", "r²SCAN binds monovalent Cu in halides too weakly against divalent Cu and the metal, by 0.3 to 0.5 eV for each Cu atom in our tests against measurement. So it makes the real CuCl, CuBr and CuI unstable, and halides with less Cu too stable.", "r²SCAN can choose the wrong magnetic order, or give one to a crystal that really has none."], "caution": "Some of these results are doubtful; see the notes after them.", "structure": {"cell": {"a": 9.761, "b": 12.402, "c": 7.018, "beta": 131.25}, "sites": [["Cu", "4a", 0, 0, 0], ["Cu", "4e", 0, 0.4552, 0.25], ["C", "8f", 0.0062, 0.2321, 0.4062], ["N", "4e", 0, 0.2994, 0.25], ["N", "8f", 0.0038, 0.1299, 0.3506], ["H", "8f", 0.012, 0.2578, 0.5578], ["Br", "8f", 0.2391, 0.4246, 0.0484]], "relaxed_in": "r²SCAN", "starting_structure": "a measured one from the Crystallography Open Database"}, "values": {"gap_slope_with_pressure_meV_per_GPa": -20.3, "gap_slope_with_log_volume_eV": 0.53, "least_direct_gap_slope_with_log_volume_eV": 0.43, "log_moment_slope_with_log_volume": 0.09, "hydrostatic_bulk_modulus_GPa": 26.3}, "ground_state": {"method": "r²SCAN", "program": "dft", "energy_above_hull_meV_per_atom": 151, "band_gap_eV": 0.52, "magnetic_order": "antiferromagnetic"}, "notes_on_the_results": {"notes": ["With 2% less and more volume (steps of 0.02 in ln V), and the shape and atoms relaxed, in the same magnetic order, the pressure changes by +0.56 and −0.49 GPa, which is a bulk modulus of 26.3 GPa. Each 1% of volume changes a by 0.83%, b by 0.09% and c by 0.36%, and the angles too.", "The r²SCAN gap changes by −12 meV when squeezed and by +9 meV when stretched, so dE/d ln V is 0.53 eV and dE/dP is −20.3 meV per GPa.", "The least direct gap changes by −9 meV when squeezed and by +8 meV when stretched, so its dE/d ln V is 0.43 eV and its dE/dP is −16.3 meV per GPa.", "The integral of the spin density's size, which is 0.09 μB per atom, changes by −0.20% when squeezed and by +0.17% when stretched, so d ln m/d ln V is 0.09.", "A slope of under 1 eV in the volume is within the method's error, so even its sign is unsure.", "The remaining notes are on the crystal's structure and ground state.", "Without a U, the gap in r²SCAN of a compound with moments on an open d shell can be several times too narrow."]}, "run_times": {"this_property": ["r²SCAN relaxation in a fixed cell, 11 runs (44 atoms, 80 k-points, spin-polarised): from 87 s (4 steps) to 3.3 min (9 steps) on 16 vCPUs (AMD EPYC), summing to 24 min.", "r²SCAN single point with band energies, 3 runs (44 atoms, 80 k-points, bands at 38 k-points, spin-polarised): 53 to 58 s each on 16 vCPUs (AMD EPYC), summing to 2.8 min.", "Together these used 7.2 vCPU-hours."]}}